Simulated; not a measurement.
{"step": "Al(C2H5)2F* → Al(C2H5)F* + C2H5*", "face": "RhAl(110)", "about": "Part of a network of reactions for the thermal atomic layer deposition of RhAl on itself. The slab was cut from the crystal at rev-vdW-DF2's lattice (a = 2.990 Å), and is 6.4 Å thick, with its lowest 50% of atoms held and Al and Rh outermost. In rev-vdW-DF2 it had the lowest surface energy of 8 endings of 5 low-index faces that aren't polar, each in its smallest cell, at chemical potentials midway between those of the film's equilibria with its two neighbouring solids. In rev-vdW-DF2's tests of this slab with Cl, CO and an adatom, a finer k-mesh than the energies' moved an energy of adsorption by up to 0.04 eV (2.3%), a wider cell (where the site was the same) by 0.009 eV (0.5%), and more held layers by 0.06 eV (3.7%), where the percentages are of those energies' mean size.", "method": "Plane-wave PAW DFT in our DFT code. rev-vdW-DF2 made the structures and vibrations, from starts that learned potentials proposed, and r²SCAN+rVV10, optB88-vdW and RPBE are single points on those structures. optB88-vdW is close kin to rev-vdW-DF2, so their agreement shows little, and RPBE has no dispersion, so it binds large fragments too weakly. A star marks what is adsorbed. Each fragment is alone in its cell on a clean face, where a film that grows is crowded and rough. Energies are electronic, with no zero-point energy unless they say so. The slab is Al32Rh32, with its lowest 32 atoms held, in a cell of 1.01 nm² by 25 Å, with a dipole correction. Its k-mesh is 2×2 shifted for structures and 3×3 for energies, which are extrapolated from a Gaussian smearing of 0.2 eV. Each energy had a search for lower electronic states. rev-vdW-DF2's also tested for a magnet, and the other methods have spin only where it found one. Wavenumbers are with the slab held still, so by the reduced mass the stretch of a bond to one of its atoms is too low, by up to about half where that atom is much the lighter. Reactants and products are each at their lowest found, and apart, from runs that aren't among those timed here. Free molecules and solids were relaxed in rev-vdW-DF2 too, in cells and meshes of their own, and each method has one cutoff for them and the slab. Atoms count as bonded within 1.22 times the sum of their covalent radii plus 0.1 Å, and hollows of different stacking aren't told apart.", "search": "The learned potential PET-MAD began 18 scans and 40 guesses with the bonds half made, and refined the lowest, which it also tried at 24 other places. Another learned potential climbed from 32 copies of the lowest tops. DFT tried 3 of the lowest paths, and a lower one may exist. Moves between sites and conformers are taken to be faster than the step. One calculator jumped between all these structures, which is the likely cause of any warning on its trajectory's energy.", "known_errors": ["Against 15 barriers of small molecules on Ru, Rh, Ir and NiAl, derived from measurements (three are those of functionals that match molecular beams, one of them RPBE), the mean absolute error was 0.41 eV (46% of the mean size) in rev-vdW-DF2, 0.50 (55%) in r²SCAN+rVV10, 0.35 (39%) in optB88-vdW and 0.16 (18%) in RPBE. On average rev-vdW-DF2 put the 7 from the gas 0.56 eV (77%) too low, the 5 splittings on the surface 0.29 eV (31%) too low and the 3 recombinations 0.28 eV (22%) too high. In rev-vdW-DF2, 29 differences between them of over 0.2 eV (0.87 on average) were 58% off, and 86% had the right sign. So rev-vdW-DF2 missed our pass mark (0.2 eV and 25%, with differences under 50% off and 85% right in sign). RPBE met it. Trends between faces are barely tested. No measured case had a halogen, a precursor or a large ligand, or was on Mo or a silicide.", "In all 26 whole reactions that were checked against tabulated enthalpies (of metal halides, carbonyls and RuO₄), all four methods put the way from the gaseous precursor to the film too far uphill, by a mean 1.6 to 1.9 eV a molecule (47% to 57% of the mean size). Their spread doesn't show this error, and how it's shared among the steps is unknown.", "A random 162 steps were searched again on PET-MAD alone, about three times as hard and from another seed. In rev-vdW-DF2 its top was over 0.1 eV lower (about 14% of a typical barrier) in 24, and that much higher in 11. Only 10 of the lower ones were converged saddles that lead to the products, and those were at most 0.5 eV lower.", "As a test of the program alone, VASP made r²SCAN+rVV10 single points on the same structures for 1099 steps of smaller fragments without spin. Its barriers differed from our DFT code's by a mean 0.004 eV (0.6% of their mean size), and by at most 0.03."], "outcome": "The top is a saddle that was converged on DFT's forces, with a negative curvature along its mode. DFT relaxations from its two sides gave the structures before and after it. Those could stop at 0.05 eV/Å, so either may be a shelf and no true minimum.", "top_above_the_reactants_eV": {"rev-vdW-DF2": 0.15, "r²SCAN+rVV10": 0.15, "optB88-vdW": 0.19, "RPBE": 0.13, "range": "0.06 eV, 39% of their mean size (0.04 eV without RPBE)"}, "top_above_the_free_molecule_eV": {"rev-vdW-DF2": -1.75, "r²SCAN+rVV10": -2.07, "optB88-vdW": -1.7, "RPBE": -0.52, "range": "1.55 eV, 103% of their mean size (0.37 eV without RPBE)", "signs": "agree"}, "reaction_energy_eV": {"rev-vdW-DF2": -0.1, "r²SCAN+rVV10": 0.0, "optB88-vdW": -0.11, "RPBE": -0.23, "range": "0.23 eV, 209% of their mean size (0.11 eV without RPBE)", "signs": "too near zero to tell"}, "rates": {"about": "By transition-state theory, at kT/h over the highest in free energy of the top and the two sides, with no tunnelling, diffusion or count of equivalent paths. Where two fragments meet, a constant is per site, and is to be multiplied by both coverages. The adsorbate's atoms vibrate harmonically on a rigid slab, with imaginary modes and those under 50 cm⁻¹ raised to that, which understates the entropy of what is loosely bound.", "°C": [200, 300, 400], "forward": {"rev-vdW-DF2_zero_point_change_to_the_top_eV": -0.05, "rev-vdW-DF2_prefactor_over_the_top_at_300_°C_per_s": "1.0e+13", "log10_rate_constant_per_s": {"rev-vdW-DF2": [11.9, 12.2, 12.3], "r²SCAN+rVV10": [11.9, 12.1, 12.3], "optB88-vdW": [11.5, 11.8, 12.0], "RPBE": [12.2, 12.4, 12.5], "range": [0.7, 0.6, 0.5], "range_without_RPBE": [0.4, 0.4, 0.3]}}, "backward": {"rev-vdW-DF2_zero_point_change_to_the_top_eV": -0.03, "rev-vdW-DF2_prefactor_over_the_top_at_300_°C_per_s": "6.3e+11", "log10_rate_constant_per_s": {"rev-vdW-DF2": [9.4, 9.8, 10.1], "r²SCAN+rVV10": [10.5, 10.7, 10.9], "optB88-vdW": [8.9, 9.4, 9.8], "RPBE": [8.3, 8.9, 9.4], "range": [2.2, 1.8, 1.5], "range_without_RPBE": [1.6, 1.3, 1.1]}}, "from_the_gas": {"about": "Of an ideal gas that is trapped at every collision, and then either leaves or takes this step, on 15 sites a nm².", "collisions_per_site_and_s_at_10_Pa": [7900.0, 7200.0, 6600.0], "log10_chance_per_collision": {"rev-vdW-DF2": [0.0, 0.0, 0.0], "r²SCAN+rVV10": [0.0, 0.0, 0.0], "optB88-vdW": [0.0, 0.0, 0.0], "RPBE": [-0.8, -1.6, -2.1], "range": [0.8, 1.6, 2.1], "range_without_RPBE": [0.0, 0.0, 0.0]}}}, "in_rev-vdW-DF2": {"apart": {"Al(C2H5)2F*": "Al to 2 Al and 2 Rh; C to 1 Rh; F to 1 Al", "Al(C2H5)F*": "Al to 2 Al and 2 Rh; F to 1 Al", "C2H5*": "C to 1 Rh"}, "along_the_path": {"before": {"eV_against_the_top_on_the_structures_mesh": -0.18, "parting_Al1–C2_Å": 2.27, "bonded": "Al to 2 Al and 2 Rh; C to 1 Rh; F to 1 Al"}, "top": {"eV_against_the_top_on_the_structures_mesh": 0.0, "parting_Al1–C2_Å": 3.39, "bonded": "Al to 2 Al and 2 Rh; C to 1 Al and 2 Rh; F to 1 Al"}, "after": {"eV_against_the_top_on_the_structures_mesh": -0.04, "parting_Al1–C2_Å": 3.72, "bonded": "Al to 2 Al and 2 Rh; C to 1 Al and 1 Rh; F to 1 Al"}}, "at_the_top": {"bonds_to_the_slab_Å": {"Al1–Rh(s)": [2.41, 2.71], "Al1–Al(s)": [2.76, 3.06], "C2–Rh(s)": [2.42, 2.51], "C2–Al(s)": [2.43], "F16–Al(s)": [1.94]}, "own_bonds_Å": {"C2–C5": 1.54, "Al1–C9": 1.97, "C9–C12": 1.54, "Al1–F16": 1.83}, "bader_charge_e": -0.01, "bader_charges_e": {"Al1": 2.02, "C2": -0.4, "C5": -0.01, "C9": -0.66, "C12": 0.03, "F16": -0.96}, "work_function_eV": {"clean": 5.05, "with_it": 4.54}, "d_band_centre_of_the_bonded_atoms_when_clean_eV": -1.61, "largest_move_of_a_slab_atom_Å": 0.22, "wavenumbers_cm-1": "59i 37 57 90 92 102 138 152 160 201 211 229 230 250 274 325 461 480 613 620 878 903 933 946 953 970 1142 1166 1195 1215 1336 1360 1365 1391 1422 1432 1447 1457 2576 2897 2915 2923 2941 2957 2960 2979 2990 2995", "structure_Å": "Al1 0.00 0.00 1.95; C2 -2.50 -2.30 1.84; H3 -2.75 -3.40 1.89; H4 -1.51 -2.29 2.33; C5 -3.50 -1.56 2.74; H6 -3.30 -0.48 2.79; H7 -3.44 -1.96 3.77; H8 -4.55 -1.67 2.42; C9 -0.62 0.48 3.76; H10 -1.55 1.08 3.67; H11 -0.89 -0.43 4.31; C12 0.46 1.27 4.52; H13 0.73 2.20 3.99; H14 0.11 1.56 5.53; H15 1.38 0.69 4.64; F16 1.30 -1.28 2.10; Al(s) -2.04 1.06 -0.05; Al(s) 1.53 -1.46 0.19; Rh(s) -1.20 -1.44 -0.01; Rh(s) 0.55 1.03 -0.16; Al(s) -3.75 -1.35 -0.02; Rh(s) -2.82 -3.81 -0.13"}}, "notes": ["No barrier was sought between the gas and its adsorbed state."], "run_times": ["a search for a fragment's poses with the learned potential PET-MAD (80 atoms): 629 s on 16 vCPUs (Intel Xeon).", "a search for a step's saddles with the learned potential PET-MAD (80 atoms): 1,217 s on 16 vCPUs (Intel Xeon).", "rev-vdW-DF2 search for a saddle and its ends in our DFT code, with the learned potential PET-MAD choosing the steps, 2 runs (80 atoms): 461 to 2,748 s each on 16 vCPUs (AMD EPYC, Intel Xeon).", "rev-vdW-DF2 relaxation of a slab in our DFT code (64 atoms): 21 s on 16 vCPUs (AMD EPYC).", "rev-vdW-DF2 single point on a slab in our DFT code, with a search for lower electronic states, 3 runs (64 to 80 atoms): 12 to 391 s each on 16 vCPUs (AMD EPYC, Intel Xeon).", "r²SCAN+rVV10 single point on a slab in our DFT code, with a search for lower electronic states, 2 runs (64 to 80 atoms): 72 to 141 s each on 16 vCPUs (AMD EPYC).", "optB88-vdW single point on a slab in our DFT code, with a search for lower electronic states, 2 runs (64 to 80 atoms): 21 to 188 s each on 16 vCPUs (AMD EPYC, Intel Xeon).", "RPBE single point on a slab in our DFT code, with a search for lower electronic states, 2 runs (64 to 80 atoms): 18 to 29 s each on 16 vCPUs (AMD EPYC).", "searches for saddles and their ends with a learned potential, and not DFT (80 atoms): 24 s on one shared H100.", "rev-vdW-DF2 force constants of an adsorbate by finite differences in our DFT code, 3 runs (80 atoms): 408 to 1,040 s each on 16 vCPUs (AMD EPYC, Intel Xeon)."]}